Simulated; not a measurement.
{"formula": "Au4GaGe", "space_group": "P4/mmm", "property": "optical response and colour of a metal", "method": {"name": "r²SCAN", "program": "dft", "known_error": "In our tests on 21 metals, its reflectance near 633 nm missed the measured one by 4 percentage points in the median, but by 19 to 28 in copper, TiN and AuAl₂, and in an earlier test by 38 in VN."}, "notes": ["The spectrum is that of independent particles, without local fields or spin–orbit coupling. The free electrons' damping isn't calculated, but taken as 0.1 eV. The transitions between bands are smeared by 0.1 eV, and their lifetimes, which would smooth peaks and dips, are left out.", "A reflectance is a flat surface's at normal incidence, and the colour is that of its mirror reflection in daylight. They and ε are means over polarisations. The film is free-standing and has that mean ε, and the sunlight is AM1.5G. The sphere is far smaller than the wavelength, and a value for a range is a mean over photon energy. The dip is the lowest clear local minimum from 390 to 750 nm, and its place is only rough.", "r²SCAN puts the filled d bands of Au too high, so any transitions from them begin too low, in a true metal by some tenths of an eV.", "The lowest plasmon is taken as the first energy at which ε₁ rises through zero with an ε₂ under 2, or under 5 if that zero is sharp. The strongest peak of energy loss can lie far higher. Over 8 eV ε₁ often grazes zero, so the plasmon can be many eV wide, and another zero could have counted. Its energy hasn't been tested against measurement."], "structure": {"cell": {"a": 4.297, "c": 6.186}, "sites": [["Au", "4i", 0, 0.5, 0.2462], ["Ga", "1a", 0, 0, 0], ["Ge", "1d", 0.5, 0.5, 0.5]], "relaxed_in": "r²SCAN", "starting_structure": "a calculated one from the Alexandria database"}, "values": {"unscreened_plasma_energy_of_free_electrons_eV": 8.02, "least_unscreened_plasma_energy_over_polarisations_eV": 7.96, "polarisation_of_plasmon_and_onset": "none, as they are those of the mean ε", "lowest_plasmon_eV": 11.42, "interband_onset_eV": null, "reflectance_percent": {"450 nm": 55, "550 nm": 74, "633 nm": 85, "650 nm": 85}, "permittivity_at_633_nm": {"ε1": -18, "ε2": 7.2}, "dip_in_reflectance": {"wavelength_nm": 460, "reflectance_percent": 54}, "interband_ε2": {"0.5 eV": 59, "0.75 eV": 48, "1 eV": 37, "1.25 eV": 18, "1.5 eV": 11, "2 eV": 6.2, "3 eV": 8.0, "5 eV": 5.0}, "plasmonic_quality_−ε1/ε2_at_633_nm": 2.4, "colour_CIELAB": {"L*": 89, "a*": 3, "b*": 14, "C*": 14}, "sunlight_absorbed_by_an_opaque_piece_percent": 19, "daylight_through_a_10_nm_film_percent": 39, "width_of_hyperbolic_range_eV": 0.0, "absorption_of_a_small_sphere_in_water_um2_per_um3": {"400 to 700 nm": 22, "700 to 1350 nm": 1.4}, "mean_interband_ε2_from_800_to_2500_nm": 33}, "ground_state": {"method": "r²SCAN", "program": "dft", "energy_above_hull_meV_per_atom": 92, "magnetic_order": "none"}, "notes_on_the_results": {"notes": ["The mean ε₁ first rises through zero at 9.15 eV, but with an ε₂ of 2.4 that is too damped to count as a plasmon. With such a loss a zero counts only if its width is under a fifth of its energy, and this one's width is 6.21 eV. The lowest zero that is sharp, or has little loss, is the plasmon at 11.42 eV.", "Up to 8 eV, the mean ε₂ of the transitions between bands has a local peak of 9.7 at 2.8 eV. It is already over 1 at 0.3 eV, the lowest energy that is looked at, so no onset is given. A clear window, in which it stays under 1 just above the plasmon, is looked for only where the plasmon lies under 5 eV.", "At 633 nm, depending on the polarisation, it reflects 84% across c and 86% along c, a contrast of 2 points.", "Between 0.5 and 5 eV, a small sphere of it in water absorbs with its most prominent peak at 2.64 eV, where its cross-section for each volume is 35 μm² per μm³ and ε is −6.0 + 7.1i for the polarisation that absorbs most. By 5 eV that cross-section has risen further, to 81. The sphere's plasmon needs ε₁ near −3.5 and a small ε₂."]}, "run_times": {"this_property": ["r²SCAN single point with independent-particle optics (6 atoms, 490 k-points, 245-point k-mesh for the optics, 88 bands, k·p interpolation between the k-points): 43 s on 4 vCPUs (Intel Xeon)."]}}